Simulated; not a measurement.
{"formula": "Pu", "space_group": "P6_3/mmc", "property": "orbital make-up of the electronic states", "method": {"name": "r²SCAN, with Löwdin's projections of the states", "program": "our DFT code", "known_error": "In our tests on 61 crystals, our DFT code and VASP agreed within 0.05 eV on a centre and 1 point on a share nine times in ten, but another choice of orbitals often changes a share by 10 to 60% of itself, and typically moves a centre by 0.1 eV, or by 0.3 for an early metal's d and 0.7 for a metal's p."}, "notes": ["Our DFT code projects the states on free atoms' orbitals, made orthogonal by Löwdin's method, and our own script averages over energy, so counts and shares are approximate.", "A shell's centre is the mean energy of the middle 80% of its filled states, over all its element's atoms, and its marks are the means around their 10% and 90% points. Its count includes its share of the bonds, so a formally empty shell has one too.", "Energies are from the Fermi level, and states are counted down to −12 eV, or −17 for Pu 6d. A shell may have gaps between its marks, so its centre is a mean and needn't be a level. Weight in a distant band can pull a mark far out, and the centre too.", "In reality the 5f states of Pu are much changed by spin–orbit coupling and by correlation, which are left out, so their figures are only a rough guide.", "Densities of states are of both spins, and are converged to about 5%, except beside narrow peaks and in dips. Those at the Fermi level are averaged over about 0.1 eV, so beside a steep edge they take in its tail.", "The rest of the states lies in shells that aren't named, such as most elements' outer s, or in no orbital, as between the atoms. Most metals' empty p shells aren't projected on, so their neighbours' counts and shares take in part of that weight.", "The d shell of Pu is wide enough to take in part of the neighbours' states, so its weight in the filled states and at the Fermi level can be too high.", "The remaining notes are on the crystal's structure and ground state.", "A partly filled 5f shell has several states in r²SCAN, and a calculation can end in one that is up to 0.1 eV per atom above the lowest, with another gap and another ranking of the magnetic orders. In our tests, r²SCAN's volumes for metals with moments on plutonium ran from 6% too small to 10% too large.", "The ground state's moments on plutonium are the spins alone, without the orbital moments that spin–orbit coupling brings. The real moments on plutonium, and their order, may be quite different, and in many such metals they vanish.", "DFT can miss strong correlation in the 5f bands of plutonium, so the real states at the Fermi level may be quite different.", "r²SCAN can give a metal moments that are too large, or that the real one lacks, and can choose the wrong order."], "caution": "The crystal's structure or ground state is in some doubt; see the notes after the results.", "structure": {"cell": {"a": 6.605, "c": 5.373}, "sites": [["Pu", "2c", "1/3", "2/3", 0.25], ["Pu", "6h", 0.831, 0.662, 0.25]], "relaxed_in": "r²SCAN", "starting_structure": "a calculated one from the Materials Project"}, "values": {"filled_shells": {"Pu 6d": {"electrons_per_atom": 2.1, "centre_eV": -1.56, "lower_mark_eV": -2.6, "upper_mark_eV": -0.4}, "Pu 5f": {"electrons_per_atom": 5.3, "centre_eV": -1.04, "lower_mark_eV": -1.8, "upper_mark_eV": -0.4}}, "states_at_the_fermi_level_per_eV_per_atom": 2.16, "mean_states_per_eV_per_atom_in_ranges_from_the_fermi_level": {"−1.5 to 0 eV": 3.61, "−0.3 to 0 eV": 1.91, "0 to 0.3 eV": 2.38, "0 to 1.5 eV": 1.88}, "shares_at_the_fermi_level_percent": {"Pu 5f": 67, "Pu 6d": 26, "the rest": 7}, "states_at_the_fermi_level_per_eV_per_atom_of_its_element": {"Pu 6d": 0.56, "Pu 5f": 1.46}}, "ground_state": {"method": "r²SCAN", "program": "our DFT code", "energy_above_hull_meV_per_atom": 55, "magnetic_order": "antiferromagnetic"}, "notes_on_the_results": {"notes": ["Within 1.5 eV of the Fermi level the density of states, per eV and atom and averaged over about 0.1 eV, is highest (6.68) at −0.95 eV. It stays above half of that from −1.28 to −0.58 eV. Within 1.5 eV of the Fermi level it is lowest (1.05) at +1.20 eV.", "The remaining notes are on the crystal's structure and ground state.", "The crystal's relaxation moved far from the starting structure.", "The crystal's relaxation began in space group P6_3/m with 8 atoms in the primitive cell, and ended within 0.03 Å of the higher symmetry of space group P6_3/mmc.", "The crystal lies 55 meV per atom above another structure of this formula, one from the Materials Project in space group C2/m.", "In its magnetic order, a distortion strains the crystal by up to 0.5% and shifts atoms by up to 0.10 Å, which is averaged out in the structure that is given."]}, "run_times": {"this_property": ["Our DFT code, r²SCAN single point with density of states (8 atoms, 252 k-points, 12×12×12 k-mesh for the density of states, spin-polarised): 88 s on 16 vCPUs (AMD EPYC)."]}}